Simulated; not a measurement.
{"formula": "PdSiSe3", "space_group": "C2/m", "property": "phonon spectrum", "method": {"name": "harmonic phonons by finite displacements in r²SCAN+rVV10", "program": "The DFT code for the forces and phonopy 4.13 for the interpolation, with our own scripts for the force constants and sums", "known_error": "In our tests of r²SCAN on insulators without moments, the highest optical frequency at Γ, without any longitudinal shift, was typically 1.3% from the measured one (91 crystals) and the entropy at 298 K 1.2% (62), with nine in ten within about 6 and 4%, but one soft polar mode was 30% too low."}, "notes": ["The force constants are from frozen waves at 6 distinct wavevectors, on a superlattice that is at least 7 Å across.", "The LO–TO splitting is from Born charges and ε∞ found by perturbation theory with r²SCAN.", "The optical frequencies at Γ are without the shift of the longitudinal modes.", "The sums over the modes are given whether or not the crystal survives to each temperature, and leave out anharmonicity and thermal expansion.", "An instability between the calculated wavevectors could be missed, as could a weak one to a uniform strain.", "The Debye temperature is that of a Debye spectrum with the same mean frequency, and can lie far from the usual one, which rests on the sound waves.", "The dispersion's lines are in the reciprocal axes of the conventional cell, and run from Γ up to the wave that doubles the primitive cell. A point with * is interpolated, which is least sure for the lowest branches, and can make a real mode imaginary. At ζ = 0 the longitudinal modes have their shift for that direction. On a superlattice under 10 Å across, a low mode with * can be off by half or more, as one was in our test of HfVGe.", "Wavevectors q are in the reciprocal axes of the conventional cell.", "The remaining notes are on the crystal's structure and ground state.", "The gap in r²SCAN+rVV10 is typically 20 to 30% too narrow, by our tests."], "caution": "Some of these results are doubtful; see the notes after them.", "structure": {"cell": {"a": 14.611, "b": 3.579, "c": 9.483, "beta": 105.62}, "sites": [["Pd", "4i", 0.1099, 0, 0.4717], ["Si", "4i", 0.4145, 0, 0.1965], ["Se", "4i", 0.1286, 0, 0.9604], ["Se", "4i", 0.321, 0, 0.3548], ["Se", "4i", 0.4242, 0, 0.7116]], "relaxed_in": "r²SCAN+rVV10", "starting_structure": "a calculated one from the Alexandria database"}, "values": {"has_imaginary_modes": false, "highest_frequency_cm-1": 467, "optical_frequencies_at_gamma_cm-1": [35, 44, 47, 64, 77, 85, 91, 104, 112, 114, 116, 174, 178, 196, 196, 202, 230, 232, 240, 252, 256, 348, 350, 416, 444, 459, 463], "highest_longitudinal_frequency_at_gamma_cm-1": 467, "frequencies_at_zone_boundary_cm-1": {"q = (0, 0, 1/2)": [15, 25, 29, 31, 36, 48, 66, 79, 90, 93, 97, 108, 110, 114, 174, 178, 198, 198, 201, 230, 234, 240, 252, 256, 348, 349, 416, 454, 460, 463], "q = (1, 0, 0)": [16, 21, 33, 44, 45, 51, 59, 80, 82, 96, 103, 109, 112, 120, 174, 179, 195, 197, 200, 228, 231, 240, 251, 256, 348, 350, 417, 452, 454, 467], "q = (1, 0, 1/2)": [21, 23, 36, 44, 46, 46, 63, 85, 85, 90, 98, 105, 113, 119, 173, 179, 197, 197, 200, 228, 232, 240, 252, 256, 347, 350, 416, 450, 457, 463], "q = (1/2, 1/2, 0)": [57, 71, 72, 85, 86, 93, 98, 119, 122, 131, 133, 136, 149, 160, 164, 167, 208, 213, 214, 223, 235, 238, 240, 242, 370, 379, 413, 418, 422, 443], "q = (1/2, 1/2, 1/2)": [57, 60, 81, 86, 90, 92, 101, 120, 122, 131, 133, 134, 148, 159, 164, 168, 208, 213, 216, 224, 235, 239, 239, 242, 371, 378, 415, 417, 421, 441]}, "dispersion_cm-1": {"(ζ, 0, 0)": {"ζ = 0": [0, 0, 0, 35, 44, 47, 64, 77, 85, 91, 104, 112, 114, 116, 174, 178, 196, 197, 202, 230, 232, 241, 252, 256, 348, 349, 416, 445, 463, 467], "ζ = 1/2*": [11, 14, 26, 37, 46, 47, 61, 80, 82, 94, 104, 110, 113, 118, 174, 179, 196, 197, 201, 229, 231, 240, 252, 256, 348, 350, 416, 447, 460, 467], "ζ = 1": [16, 21, 33, 44, 45, 51, 59, 80, 82, 96, 103, 109, 112, 120, 174, 179, 195, 197, 200, 228, 231, 240, 251, 256, 348, 350, 417, 452, 454, 467]}, "(0, ζ, 0)": {"ζ = 0": [0, 0, 0, 35, 44, 47, 64, 77, 85, 91, 104, 112, 114, 116, 174, 178, 196, 196, 202, 230, 232, 240, 252, 258, 349, 370, 416, 444, 459, 463], "ζ = 1/2*": [57, 71, 72, 85, 87, 93, 98, 119, 122, 131, 133, 136, 149, 160, 164, 167, 209, 213, 215, 223, 235, 238, 240, 242, 370, 379, 413, 420, 421, 443], "ζ = 1": [16, 21, 33, 44, 45, 51, 59, 80, 82, 96, 103, 109, 112, 120, 174, 179, 195, 197, 200, 228, 231, 240, 251, 256, 348, 350, 417, 452, 454, 467]}, "(0, 0, ζ)": {"ζ = 0": [0, 0, 0, 35, 44, 47, 64, 77, 85, 91, 104, 112, 114, 116, 174, 178, 196, 197, 202, 230, 232, 241, 252, 256, 348, 349, 416, 457, 461, 463], "ζ = 1/4*": [8, 17, 19, 36, 38, 47, 65, 82, 83, 92, 101, 110, 112, 115, 174, 178, 197, 198, 202, 230, 233, 241, 252, 256, 348, 349, 416, 456, 460, 463], "ζ = 1/2": [15, 25, 29, 31, 36, 48, 66, 79, 90, 93, 97, 108, 110, 114, 174, 178, 198, 198, 201, 230, 234, 240, 252, 256, 348, 349, 416, 454, 460, 463]}}, "density_of_states": {"bin_width_cm-1": 25, "percent_of_modes": [1, 5, 9, 15, 9, 6, 6, 9, 7, 10, 4, 0, 0, 0, 2, 4, 6, 5, 2]}, "mean_frequency_cm-1": 197, "mean_frequency_by_element_cm-1": {"Pd": 148, "Si": 358, "Se": 159}, "debye_temperature_of_the_mean_frequency_K": 377, "widest_gap_cm-1": 89, "branch_groups": [{"branches": 16, "range_cm-1": [0, 179], "kinetic_energy_percent": {"Se": 71, "Pd": 22}}, {"branches": 8, "range_cm-1": [187, 258], "kinetic_energy_percent": {"Se": 70, "Pd": 30}}, {"branches": 6, "range_cm-1": [347, 467], "kinetic_energy_percent": {"Si": 83, "Se": 17}}], "zero_point_energy_meV_per_atom": 36.6, "vibrational_free_energy_meV_per_atom": {"50 K": 36, "100 K": 31, "200 K": 12, "298 K": -17, "600 K": -149, "1000 K": -383}, "vibrational_entropy_J_per_K_mol_atoms": {"50 K": 4.6, "100 K": 12.1, "200 K": 24.4, "298 K": 33.1, "600 K": 49.6, "1000 K": 62.1}, "isochoric_heat_capacity_J_per_K_mol_atoms": {"50 K": 7.6, "100 K": 14.5, "200 K": 20.5, "298 K": 22.7, "600 K": 24.3, "1000 K": 24.7}, "isochoric_specific_heat_at_298_K_J_per_g_K": 0.305, "mean_on_site_force_constant_N_per_m": {"Pd": 176, "Si": 237, "Se": 154}, "rms_displacement_along_one_axis_at_298_K_Å": {"Pd": 0.112, "Si": 0.115, "Se": 0.119}, "rms_displacement_along_one_axis_at_0_K_Å": {"Pd": 0.04, "Si": 0.05, "Se": 0.044}, "rms_displacement_by_axis_at_298_K_Å": {"Pd": {"a": 0.138, "b": 0.087, "c": 0.113}, "Si": {"a": 0.141, "b": 0.089, "c": 0.116}, "Se": {"a": 0.15, "b": 0.092, "c": 0.118}}}, "ground_state": {"method": "r²SCAN+rVV10", "program": "dft", "energy_above_hull_meV_per_atom": 0, "magnetic_order": "none"}, "notes_on_the_results": {"notes": ["The zone's boundary is listed only where a wave doubles the cell. The softest mode there has 85% of its kinetic energy on Se, and moves the atoms mostly along a. Se moves furthest.", "The displacements are rough, since they rest on long waves that slide layers, chains or molecules past one another.", "The remaining notes are on the crystal's structure and ground state.", "The crystal's relaxation moved far from the starting structure."]}, "run_times": {"this_property": ["r²SCAN+rVV10 single point (10 atoms, 120 k-points): 20 s on 4 vCPUs (AMD EPYC).", "r²SCAN+rVV10 single point, 82 runs: from 9 s (10 atoms, 120 k-points) to 40 s (20 atoms, 60 k-points) on 16 vCPUs (AMD EPYC), summing to 32 min.", "r²SCAN DFPT permittivity and Born charges with their ground state (10 atoms, 120 k-points, further k-points of its own for the field's response): 42 s on 16 vCPUs (AMD EPYC).", "phonopy, phonon spectrum and thermal properties from given force constants (10 atoms): 3 s on 4 vCPUs (AMD EPYC).", "phonopy, phonon density of states from given force constants (10 atoms): 2 s on 4 vCPUs (AMD EPYC).", "phonopy, phonon dispersion from given force constants (10 atoms): 1 s on 4 vCPUs (AMD EPYC).", "Together these used 8.8 vCPU-hours."]}}